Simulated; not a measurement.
{"formula": "MoO(HSO4)(SO4)", "space_group": "P2_1/c", "property": "magnetic ground state among collinear orders", "method": {"name": "r²SCAN+U+rVV10 (U = 2.7 eV on Mo)", "program": "dft", "known_error": "On oxides and halides with a U in our tests, it told rightly whether a magnet has a net moment or is an antiferromagnet in 158 of 184, missed measured ordered moments by 0.3 μB on average, and gave an order to 10 of 11 that really have none. Its competing phases and elements may have used any of our builds. Put on one zero, their energies agreed within 0.13 meV per atom in nine of ten, but about one magnetic run in fifty ended in another state."}, "notes": ["The moments are spins alone, and a site's is that within a sphere whose radius is about 0.4 of its atom's shortest bond. That holds only a third to three quarters of a 4d or 5d ion's spin.", "A label such as O2 counts that element's sites, in the structure's order.", "A U can give moments to a compound with one d electron that really has none, as it does the metal SrVO₃, and VO₂, whose ions really pair."], "caution": "Some of these results are doubtful; see the notes after them.", "structure": {"cell": {"a": 8.194, "b": 8.581, "c": 8.781, "beta": 91.48}, "sites": [["Mo", "4e", 0.253, 0.0113, 0.1735], ["H", "4e", 0.2502, 0.5114, 0.1564], ["S", "4e", 0.1688, 0.6848, 0.9925], ["S", "4e", 0.3601, 0.1721, 0.8528], ["O", "4e", 0.0092, 0.6645, 0.0487], ["O", "4e", 0.0719, 0.0906, 0.1493], ["O", "4e", 0.1831, 0.6527, 0.8267], ["O", "4e", 0.2154, 0.0996, 0.7859], ["O", "4e", 0.2353, 0.6533, 0.5068], ["O", "4e", 0.2957, 0.5818, 0.0736], ["O", "4e", 0.3497, 0.1538, 0.3387], ["O", "4e", 0.3751, 0.1458, 0.0224], ["O", "4e", 0.4899, 0.6158, 0.7155]], "relaxed_in": "r²SCAN+U+rVV10 (U = 2.7 eV on Mo)", "starting_structure": "a calculated one from the Open Quantum Materials Database"}, "values": {"magnetic_order": "antiferromagnetic", "kind_of_order_is_decided_in_this_method": false, "net_moment_μB_per_formula_unit": 0.0, "site_moments_μB": {"Mo": [0.42, -0.42], "O2": [0.11, -0.11]}, "list_of_orders": [{"order": "the ground state's order (spins opposed in all of the Mo–Mo pairs at 5.09 Å, all at 5.13 Å, all at 6.00 Å and none at 6.03 Å)", "energy_meV_per_magnetic_atom": -0.7}, {"order": "spins opposed in all of the Mo–Mo pairs at 5.09 Å, none at 5.13 Å, all at 6.00 Å and all at 6.03 Å", "energy_meV_per_magnetic_atom": -0.6}, {"order": "spins opposed in none of the Mo–Mo pairs at 5.09 Å, all at 5.13 Å, all at 6.00 Å and none at 6.03 Å", "energy_meV_per_magnetic_atom": -0.6}, {"order": "spins opposed in none of the Mo–Mo pairs at 5.09 Å, none at 5.13 Å, all at 6.00 Å and all at 6.03 Å", "energy_meV_per_magnetic_atom": -0.5}, {"order": "parallel spins", "energy_meV_per_magnetic_atom": 0}]}, "ground_state": {"method": "r²SCAN+U+rVV10", "program": "dft", "energy_above_hull_meV_per_atom": 0}, "notes_on_the_results": {"notes": ["By their coarse meshes of k-points, the list's energies can be several meV off.", "The lowest orders that were compared lie within 1 meV per magnetic atom of each other, so in this method the crystal would order only below about 10 K, if at all, unless other pairs of spins couple more strongly.", "The magnetic order is undecided, since the lowest states are too close to rank with confidence. One of them has a net moment of 0.5 μB per formula unit, and the values are for another. Spins are opposed in all of the Mo–Mo pairs at 5.09 Å and in all at 5.13 Å. The spins form alternating (110) layers, 2.8 to 3.1 Å apart.", "This is the lowest state found from 15 collinear starts. The list's distances and energies, per Mo, are from rougher runs with fewer k-points, on the structure relaxed from parallel spins. With the full k-points, and relaxed only where that promised a gain, this state lies 0.7 meV per Mo below parallel spins. Relaxing this order promised next to no gain, so its structure is the one to which the parallel start relaxed. The gap depends on the order: in r²SCAN+U+rVV10 and on the same k-points, another state, with a net moment of 0.5 μB per formula unit, has a gap that is 0.25 eV narrower. In the rougher runs, an opposed order at −0.6 meV per Mo has a gap in r²SCAN+U+rVV10 that is 0.31 eV wider than parallel spins'. The list leaves out further states, from −0.4 up.", "The electrons with a U may settle in several states, and this is the lowest that a search found in this cell.", "The gap in r²SCAN+U+rVV10 may be too narrow, but a U on Mo or W can also open a gap in a crystal that is really a metal."]}}